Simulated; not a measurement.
{"film": "amorphous Ga–Zn oxide (Ga:Zn = 1:1)", "defect": "a proton", "series": "Protons in whole cells of amorphous In–Ga–Zn oxides, from film to film", "method": "Plane-wave PAW DFT in our DFT code, at the one k-point (¼, ¼, ¼) and at the film's own fixed lattice. r²SCAN found the structures, with the middle of a smooth cutoff at 330 eV in the searches and then at 540 eV. HSE06, DD-PBE0 and HISS are single points at those structures, at 510 eV. DD-PBE0 has 1/ε∞ = 0.306 of exact exchange, by the film's calculated ε∞, and HISS is a double range-separated hybrid. An even number of electrons was relaxed without spin, and then tested for a lower magnetic state in r²SCAN, but not in the hybrids. \"HSE06, relaxed\" has each structure converged again in HSE06. The search alone was at the k-point (½, ½, ½). A site is named by the metals about its O in the perfect film. The proton was relaxed from three starts on every O, and from more on the lower ones, with no anneal of the film. The hydride was relaxed in holes throughout the cell, and again about the lowest. A minimum or a hop wasn't kept if its atoms that move over 0.5 Å are 20 or more, and form a chain across the cell, and so join their own images. A glass can relax for good when it's disturbed. So at low or limiting minima the defect was undone and the film relaxed, and any gain of over 0.05 eV was added back there, and at each minimum that is nearer to that film than to the first. That test can miss a gain, so a low site may still owe some of its depth to one. It can also find a gain that a form hadn't taken, which puts that form too high. H⁻ was also searched at a few single sites of the same cell, at (¼, ¼, ¼) and with its hops. The lowest of those forms count too where, after tests for a chain and for a gain, they lie clearly under the others in r²SCAN or in a hybrid's single point. At −1, H was also searched throughout the cell as a hydroxyl beside two electrons that metals trap, mostly by drawing two metals together as the O between them made way. That search was at (¼, ¼, ¼), and passed over any form whose undoing left the glass itself lower. Each such form has its own correction for images. It had no hops, so how fast it arises is unknown. Hops between those minima were then tried in rounds, the likeliest to carry the flow first, by nudged elastic bands or from guessed saddles, and each saddle was converged and relaxed down both sides. It gets the lesser of their gains, and lies no lower than either. A converged elastic band also joins its own ends, at its top, and a low one that failed to was run longer, with twice the images. A band can step over a narrow saddle or a gain, or pass through a minimum or a hop that spans the cell, and so may join its ends too low. The search paired only minima whose O lie within 3.5 Å in the perfect film, and tried at most two hops between two O. But the film can shift two O together, so a last stage also allowed pairs whose O lie further apart, and any hop that was guessed to be low. It tried those that were likely to lower the way across, in up to six rounds. The long-range barrier is the top of the lowest way that was found from a site to its own periodic image, over the cell's lowest site, without the zero-point energy. The diffusivity D is that of one defect in equilibrium on the whole periodic network, as the mean of three axes. The search aims at the lowest way in any direction, so D is often that of one channel, which repeats from cell to cell. Rates are from harmonic transition-state theory with quantum modes and no thermal expansion, times Skodje and Truhlar's tunnelling factor for a parabolic barrier. A prefactor is one saddle's rate divided by exp(−barrier/kT), so it includes the zero-point energy, which the barrier leaves out. Every method's rate has r²SCAN's prefactor, in which any other mode within 15 cm⁻¹ of zero counts as 15. The modes are the whole cell's, at the search's settings. A site's share of the time includes its vibrations' free energy, and a rate from the lowest site counts only for that site's share. Only the sites and saddles that matter most were converged at 540 eV, and have their own hybrids and modes. The rest keep the search's energies, moved as those moved on average, though a hybrid can reorder them by a few tenths of an eV. A linear fit of ours, of the hybrids' energies to interatomic distances, then picked any further minima of charge +1 that a hybrid might put under the lowest, and up to three of those were converged too. One was passed over if it lay in another relaxed film, or if its own or a neighbour's undoing showed a gain in r²SCAN, or by that fit one of over half its depth in a hybrid. No value is the fit's. It also picked saddles to converge, where their assumed heights made a hybrid's way across seem too low or too high. A step's free energy is never taken as lower than that of either end. Where unconverged minima more than halved D in that way, the weightiest were converged too. A missed hop would make D too low, and a missed deeper site too high. A real film also has rarer and deeper sites than one cell, and other defects that trap, so fewer defects should move more slowly there. A formation energy has the Fermi level at the same method's conduction edge, with the atoms at rest, counts O from ½O₂ and H from ½H₂, and has Kumagai and Oba's correction for a charge's images, as the mean over the cell's converged structures at that charge. The level is the Fermi level at which the lowest forms that were found at the two charges tie, wherever they lie in the cell. It's counted from that edge, so one in the gap is negative. D at the edge is for the Fermi level at the conduction edge, if the proton freely becomes the cell's lowest hydride or, where that was searched, its lowest hydroxyl beside two trapped electrons, which are assumed not to move. It counts H's own three modes in each. A hydride can in fact hop, which may raise it by several decades where the (+1/−1) level is in the gap, while a lower form at −1 would lower it. In, Ga and Zn count as bonded to O within 2.65, 2.35 and 2.5 Å, and to H within 2.45, 2.2 and 2.25. A bond to O is broken or made if it passes that by 0.15 Å on both sides. Each quantity is over those cells that have it.", "film's_making": "The film is modelled by 8 cubic, periodic and stoichiometric cells of 162 atoms, with no surface and no hydrogen of their own. A learned potential cooled each from a melt, at 10 K/ps from 1,900 to 700 K, at no pressure. r²SCAN relaxed the cells to zero pressure, though a cube keeps a shear stress of about 1 GPa, and aged them: it put a vacancy (neutral, and +2) or a proton at each O, or a hydride beside each metal atom, relaxed, undid that and relaxed again, and kept any form that was over 0.04 eV lower with no O–O or metal–metal bond. A wider search can still find lower ones. A sputtered or ALD film isn't made so, and its structure may differ.", "known_errors": {"sites": "In six cells of different compositions, r²SCAN's search for the proton went on with more starts at every O and about 70% more hops, which lowered the lowest site in one, by 0.06 eV. An anneal by a learned potential, of 32 ps at up to 900 K, then led to a deeper site in two, by 0.12 and 0.18 eV (9 and 15% of the long-range barrier), or in all six, by up to 0.5, if changes that span the cell count. None of those cells was of lowered density. Some of a site's depth in a hybrid may be a gain of the film's that r²SCAN lacks. The remaining tests were of defects at single sites in such films. Forms in five compositions were relaxed again in cells eight times as large, in r²SCAN at the lower cutoff and with no new search. Some bare vacancies then gave their electrons to the band, and fell by 0.4 to 1.5 eV (30% of r²SCAN's gap or more), so the small cell can hold forms that a film wouldn't. They were all three neutral ones whose filled level lay within 0.3 eV of the conduction edge, three of 13 from there to 0.7, and seven of nine at +1 within 0.6, but none of 13 deeper forms. With electrons kept at the defect, 39 levels moved by 0.05 eV (root mean square; 4% of that gap), and 81 formation energies by 0.06, but 20 others, in which more than five atoms move over 0.5 Å, by 0.18 (15%). At the same structures, 16 r²SCAN levels differed in VASP by 0.04 eV, and 40 formation energies by 0.07 (root mean squares; 3 and 5% of the gap). From each method's conduction edge, 29 levels lay on average 0.57 eV higher in r²SCAN than in the RPA with G₀W₀'s edge, and 0.40 higher in HSE06 (19 and 14% of G₀W₀'s gap). DD-PBE0's and HISS's differed from the RPA's by 2 and 5% of it (root mean squares), though their gaps are 17% wider. Those tests were made before the hydroxyl was searched at −1. With about twice the starts its energy stayed within 0.05 eV at 17 of 24 sites, fell at six, by up to 0.3 eV (about 25% of r²SCAN's gap), and rose at one, by 0.4. A site then also starts from the whole cell's other minima, which lowered about one in eight, by a median of 0.3 eV and up to 1.2. Others may be missed by as much. In cells eight times as large, 20 forms with two electrons trapped beside one H were relaxed again too. Five of the nine whose filled level lay over r²SCAN's conduction edge or within 0.3 eV of it gave them to the band, but none of 11 deeper ones. With their electrons kept, their levels moved by 0.05 eV (root mean square; 3% of r²SCAN's gap). With the hydroxyl, 13 r²SCAN levels differed in VASP by 0.02 eV (2% of the gap), and 11 lay on average 0.57 eV over the RPA's, HSE06's 0.36 over, DD-PBE0's 0.04 under and HISS's 0.06 over (19, 12, 1 and 2% of G₀W₀'s gap). The correction for images puts its whole charge at the H, which by a model of two point charges lowers its level by about 0.02 eV.", "diffusion": "In six cells of different compositions, r²SCAN's search went on with more starts at every O and about 70% more hops, but within its limits on which minima it pairs. That moved the barrier by at most 0.04 eV (3%), and D at 300 °C by at most 0.4 of a decade. An anneal by a learned potential, of 32 ps at up to 900 K, then led to a deeper site in two, by 0.12 and 0.18 eV (9 and 15% of the barrier, and about a decade in D), or in all six, by up to 0.5, if changes that span the cell count. In 14 cells the lowest site and the two weightiest saddles were converged again in a cell eight times as large, in r²SCAN at the lower cutoff and with no new search. The heights of 27 saddles moved by 0.12 eV (root mean square; 9% of the mean barrier), and by up to 0.3, while 1 didn't converge. None of those cells was of lowered density. Some of a site's depth in a hybrid may be a gain of the film's that r²SCAN lacks. The remaining tests were of single hops in such films. At the full cutoff and with opposite finite differences, 12 hops' r²SCAN prefactors moved by 0.08 of a decade (root mean square; 20%), but the harmonic approximation itself wasn't tested. At the same structures, 31 r²SCAN barriers differed in VASP by 0.05 eV (root mean square; 6%). Against the RPA at the same structures, 36 barriers of defects with H were on average 12% lower in r²SCAN, and 7 to 8% in HSE06 and DD-PBE0, while HISS's scattered by 12%. For 24 of bare vacancies, the root mean square difference was 5% in HSE06 and DD-PBE0, 10% in r²SCAN and 14% in HISS."}, "lab_check": {"sites": "We found no measured thermodynamic level or formation energy of this defect in an amorphous film, so those and their trends with composition are unchecked. r²SCAN and HSE06 make H a shallow donor in crystalline ZnO, In₂O₃ and β-Ga₂O₃, as H or muonium is observed to be, while DD-PBE0 and HISS put its (+1/−1) level 0.3 eV under β-Ga₂O₃'s conduction edge. In dense amorphous InGaZnO₄ each method makes the lowest H⁺ stabler than the lowest H⁻ up to the conduction edge, in all eight cells, and in HSE06 no neutral atom was stable at any of 58 sites, as measured carriers and muons imply. A hydroxyl beside two trapped electrons, which was searched after that check, is stabler than the cell's lowest H⁺ at the edge in one of them in DD-PBE0 and HISS, and in none in r²SCAN or HSE06. With no bar set, H⁻'s filled level there (at the 50 or so sites where it stood out from the valence band) was on average 27% shallower in HSE06 than a measured state that grows with H but may be OH's, and 3 to 6% deeper in HISS and DD-PBE0. Five of hydrogen's harmonic wavenumbers in crystalline ZnO and In₂O₃ were 5.3% from measured ones in r²SCAN (root mean square, with the stretches' anharmonicity taken out), which just misses our bar of 5%. HSE06's gap of amorphous InGaZnO₄ is 21% under measured ones, and DD-PBE0's and HISS's are 8 to 9% over.", "diffusion": "For H⁺ in crystalline In₂O₃, HSE06's diffusivity at 450 °C was 6 times the measured one, within our bar of 30 times, but its activation energy was 44% (0.21 eV) too high, which misses our bar of 25%. In amorphous InGaZnO₄, HSE06's diffusivity (a geometric mean of eight cells) was off from four measured ones by a factor of 12 (from the logarithms' root mean square), within the bar of 30, being about 12 times too low at 100 °C and 19 times too high at 400. Its activation energy was 54% (0.44 eV) over the slope through those four, which misses the bar of 25%, and the other methods' were 46 to 68% over. The search was widened after the first comparison, in which HSE06 had a factor of 14 and 61%. The four are from one study, by way of a later paper's figure, of films rich in H whose ratio we took to be 1:1:1, and don't lie on one line: deuterium's slope up to 200 °C is 0.89 eV, and H's from 300 °C is 1.29. In crystalline ZnO, where we set no bar as measured slopes disagree, HSE06's diffusivity at 300 °C was about 85 times two measured ones, which traps may lower. Models of films' anneals and transistors' drift that were built on like calculations have missed their tests against measurements."}, "density_g/cm³": 5.17, "cells": 8, "the level (+1/−1) between a cell's lowest forms, with H⁻ alone at −1, from the conduction edge, in eV": {"cells": 8, "mean": {"r²SCAN": 0.45, "HSE06": 0.22, "DD-PBE0": -0.3, "HISS": -0.14, "HSE06, relaxed": 0.2}, "standard_deviation": {"r²SCAN": 0.14, "HSE06": 0.15, "DD-PBE0": 0.16, "HISS": 0.19, "HSE06, relaxed": 0.15}, "least": {"r²SCAN": 0.3, "HSE06": 0.06, "DD-PBE0": -0.47, "HISS": -0.34, "HSE06, relaxed": 0.03}, "most": {"r²SCAN": 0.66, "HSE06": 0.46, "DD-PBE0": -0.03, "HISS": 0.19, "HSE06, relaxed": 0.44}}, "the level (+1/−1) between a cell's lowest forms, with the lower of H⁻ and a hydroxyl beside two trapped electrons, from the conduction edge, in eV": {"cells": 8, "mean": {"r²SCAN": 0.4, "HSE06": 0.17, "DD-PBE0": -0.34, "HISS": -0.15, "HSE06, relaxed": 0.15}, "standard_deviation": {"r²SCAN": 0.14, "HSE06": 0.15, "DD-PBE0": 0.16, "HISS": 0.2, "HSE06, relaxed": 0.15}, "least": {"r²SCAN": 0.25, "HSE06": 0.06, "DD-PBE0": -0.47, "HISS": -0.34, "HSE06, relaxed": 0.03}, "most": {"r²SCAN": 0.64, "HSE06": 0.46, "DD-PBE0": -0.03, "HISS": 0.19, "HSE06, relaxed": 0.44}}, "a cell's lowest formation energy at charge +1, with the Fermi level at the conduction edge, in eV": {"cells": 8, "mean": {"r²SCAN": -0.65, "HSE06": -0.42, "DD-PBE0": 0.07, "HISS": -0.14, "HSE06, relaxed": -0.4}, "standard_deviation": {"r²SCAN": 0.05, "HSE06": 0.07, "DD-PBE0": 0.08, "HISS": 0.13, "HSE06, relaxed": 0.06}, "least": {"r²SCAN": -0.74, "HSE06": -0.52, "DD-PBE0": -0.04, "HISS": -0.33, "HSE06, relaxed": -0.5}, "most": {"r²SCAN": -0.56, "HSE06": -0.31, "DD-PBE0": 0.18, "HISS": 0.03, "HSE06, relaxed": -0.3}}, "a cell's lowest formation energy at charge −1 as H⁻, with the Fermi level at the conduction edge, in eV": {"cells": 8, "mean": {"r²SCAN": 0.25, "HSE06": 0.02, "DD-PBE0": -0.54, "HISS": -0.43, "HSE06, relaxed": 0.0}, "standard_deviation": {"r²SCAN": 0.27, "HSE06": 0.3, "DD-PBE0": 0.31, "HISS": 0.35, "HSE06, relaxed": 0.3}, "least": {"r²SCAN": -0.15, "HSE06": -0.39, "DD-PBE0": -0.96, "HISS": -0.84, "HSE06, relaxed": -0.44}, "most": {"r²SCAN": 0.63, "HSE06": 0.43, "DD-PBE0": -0.09, "HISS": 0.05, "HSE06, relaxed": 0.41}}, "the long-range barrier at charge +1, in eV": {"cells": 8, "mean": {"r²SCAN": 1.19, "HSE06": 1.25, "DD-PBE0": 1.29, "HISS": 1.4, "HSE06, relaxed": 1.25}, "standard_deviation": {"r²SCAN": 0.1, "HSE06": 0.12, "DD-PBE0": 0.12, "HISS": 0.16, "HSE06, relaxed": 0.12}, "least": {"r²SCAN": 1.03, "HSE06": 1.02, "DD-PBE0": 1.07, "HISS": 1.11, "HSE06, relaxed": 1.03}, "most": {"r²SCAN": 1.34, "HSE06": 1.44, "DD-PBE0": 1.46, "HISS": 1.54, "HSE06, relaxed": 1.43}}, "D's activation energy from 100 to 400 °C, in eV": {"cells": 8, "mean": {"r²SCAN": 1.08, "HSE06": 1.14, "DD-PBE0": 1.18, "HISS": 1.28, "HSE06, relaxed": 1.14}, "standard_deviation": {"r²SCAN": 0.12, "HSE06": 0.13, "DD-PBE0": 0.14, "HISS": 0.17, "HSE06, relaxed": 0.12}, "least": {"r²SCAN": 0.93, "HSE06": 0.95, "DD-PBE0": 0.96, "HISS": 0.96, "HSE06, relaxed": 0.96}, "most": {"r²SCAN": 1.29, "HSE06": 1.34, "DD-PBE0": 1.39, "HISS": 1.51, "HSE06, relaxed": 1.34}}, "the formation energy at charge +1 at the top of the lowest way of hops across a cell, with the Fermi level at the conduction edge, in eV": {"cells": 8, "mean": {"r²SCAN": 0.54, "HSE06": 0.83, "DD-PBE0": 1.37, "HISS": 1.25, "HSE06, relaxed": 0.85}, "standard_deviation": {"r²SCAN": 0.06, "HSE06": 0.08, "DD-PBE0": 0.07, "HISS": 0.08, "HSE06, relaxed": 0.08}, "least": {"r²SCAN": 0.46, "HSE06": 0.71, "DD-PBE0": 1.25, "HISS": 1.13, "HSE06, relaxed": 0.73}, "most": {"r²SCAN": 0.63, "HSE06": 0.92, "DD-PBE0": 1.46, "HISS": 1.35, "HSE06, relaxed": 0.94}}, "log10 of D, in cm²/s, at 100 °C": {"cells": 8, "mean": {"r²SCAN": -16.2, "HSE06": -16.8, "DD-PBE0": -17.3, "HISS": -18.5, "HSE06, relaxed": -16.8}, "standard_deviation": {"r²SCAN": 1.1, "HSE06": 1.2, "DD-PBE0": 1.3, "HISS": 1.6, "HSE06, relaxed": 1.2}}, "log10 of D, in cm²/s, at 200 °C": {"cells": 8, "mean": {"r²SCAN": -13.2, "HSE06": -13.6, "DD-PBE0": -14.0, "HISS": -14.9, "HSE06, relaxed": -13.6}, "standard_deviation": {"r²SCAN": 0.8, "HSE06": 0.9, "DD-PBE0": 1.0, "HISS": 1.2, "HSE06, relaxed": 0.9}}, "log10 of D, in cm²/s, at 300 °C": {"cells": 8, "mean": {"r²SCAN": -11.1, "HSE06": -11.5, "DD-PBE0": -11.8, "HISS": -12.5, "HSE06, relaxed": -11.5}, "standard_deviation": {"r²SCAN": 0.6, "HSE06": 0.7, "DD-PBE0": 0.7, "HISS": 0.9, "HSE06, relaxed": 0.7}}, "log10 of D, in cm²/s, at 400 °C": {"cells": 8, "mean": {"r²SCAN": -9.7, "HSE06": -10.0, "DD-PBE0": -10.2, "HISS": -10.9, "HSE06, relaxed": -10.0}, "standard_deviation": {"r²SCAN": 0.5, "HSE06": 0.5, "DD-PBE0": 0.6, "HISS": 0.7, "HSE06, relaxed": 0.5}}, "log10 of D at the edge, in cm²/s, at 100 °C": {"cells": 8, "mean": {"r²SCAN": -16.2, "HSE06": -16.9, "DD-PBE0": -27.4, "HISS": -24.4, "HSE06, relaxed": -17.0}, "standard_deviation": {"r²SCAN": 1.1, "HSE06": 1.3, "DD-PBE0": 4.6, "HISS": 4.5, "HSE06, relaxed": 1.4}}, "log10 of D at the edge, in cm²/s, at 200 °C": {"cells": 8, "mean": {"r²SCAN": -13.2, "HSE06": -13.7, "DD-PBE0": -21.8, "HISS": -19.5, "HSE06, relaxed": -13.7}, "standard_deviation": {"r²SCAN": 0.8, "HSE06": 0.9, "DD-PBE0": 3.6, "HISS": 3.5, "HSE06, relaxed": 1.1}}, "log10 of D at the edge, in cm²/s, at 300 °C": {"cells": 8, "mean": {"r²SCAN": -11.1, "HSE06": -11.6, "DD-PBE0": -18.2, "HISS": -16.2, "HSE06, relaxed": -11.6}, "standard_deviation": {"r²SCAN": 0.6, "HSE06": 0.7, "DD-PBE0": 2.9, "HISS": 2.8, "HSE06, relaxed": 0.8}}, "log10 of D at the edge, in cm²/s, at 400 °C": {"cells": 8, "mean": {"r²SCAN": -9.7, "HSE06": -10.1, "DD-PBE0": -15.6, "HISS": -14.0, "HSE06, relaxed": -10.1}, "standard_deviation": {"r²SCAN": 0.5, "HSE06": 0.6, "DD-PBE0": 2.4, "HISS": 2.3, "HSE06, relaxed": 0.6}}, "r²SCAN's_energy_at_charge_+1,_over_its_cell's_mean,_by_the_metals_about_the_O_eV": {"Zn3": "-0.63, with a standard deviation of 0.23 over 8 sites", "GaZn2": "-0.26, with a standard deviation of 0.23 over 138 sites", "Zn4": "-0.16, with a standard deviation of 0.35 over 23 sites", "Ga2Zn": "0.01, with a standard deviation of 0.32 over 256 sites", "GaZn3": "0.06, with a standard deviation of 0.37 over 118 sites", "Ga2Zn2": "0.17, with a standard deviation of 0.43 over 84 sites", "Ga3Zn": "0.26, with a standard deviation of 0.40 over 16 sites", "Ga3": "0.29, with a standard deviation of 0.41 over 61 sites"}}